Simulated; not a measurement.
{"formula": "CsAgAl2Cl8", "space_group": "P-3", "property": "refractive index and optical absorption", "method": {"name": "r²SCAN+rVV10 by independent particles, moved to HSE06's gap, without excitons, local fields, phonons or spin–orbit coupling", "program": "dft", "known_error": "In our tests on 54 crystals with direct gaps over 1.2 eV, it missed the refractive index measured below the gap by 3% on average, while Abbe numbers were about a quarter too high, and absorption near the edge was often only half the measured."}, "notes": ["The onsets rest on HSE06's gap, which is too narrow in such halides, and leave out excitons, which lower a real edge and so take back part of that error. In our tests on five, that gap lay from 1.5 eV under the measured edge of absorption to 0.3 above it.", "The remaining notes are on the crystal's structure and ground state.", "r²SCAN+rVV10 puts Cu's and Ag's filled d levels too high, so such a compound's gap is typically 1 to 2 eV too narrow, and can close."], "caution": "Some of these results are doubtful; see the notes after them.", "structure": {"cell": {"a": 6.364, "c": 9.22}, "sites": [["Cs", "1a", 0, 0, 0], ["Ag", "1b", 0, 0, 0.5], ["Al", "2d", "1/3", "2/3", 0.2525], ["Cl", "2d", "1/3", "2/3", 0.0197], ["Cl", "6g", 0.0074, 0.3492, 0.3234]], "relaxed_in": "r²SCAN+rVV10", "starting_structure": "a calculated one from the Alexandria database"}, "values": {"refractive_index_at_long_wavelengths": 1.69, "electronic_permittivity": 2.86, "refractive_index_at_589_nm": 1.71, "birefringence_at_long_wavelengths": 0.004, "birefringence_at_589_nm": 0.004, "abbe_number": 50, "onset_of_direct_absorption_at_1_per_μm_eV": 6.24, "onset_above_band_gap_eV": 0.86, "onset_of_direct_absorption_at_10_per_μm_eV": 7.14, "direct_absorption_at_589_nm_per_μm": 0, "efficiency_of_an_ideal_solar_cell_0.5_μm_thick_by_direct_absorption_percent": 0.0}, "ground_state": {"method": "r²SCAN+rVV10", "program": "dft", "energy_above_hull_meV_per_atom": 0, "magnetic_order": "none"}, "notes_on_the_results": {"notes": ["Every transition is moved up by 1.05 eV, which makes the least direct gap 5.50 eV, as in HSE06. The band gap in HSE06 is 5.38 eV, and without phonons nothing is absorbed between the two.", "The transition across r²SCAN+rVV10's least direct gap, at Γ, is forbidden or nearly so: its Kane energy 2|p|²/m is under 0.01 eV. The first transition at that point whose mean Kane energy is 1 eV or more lies 1.37 eV higher.", "Direct absorption that is under 1 per μm, but can still matter in a thick piece, begins at the least direct gap of 5.50 eV.", "Some polarisation reaches 1 per μm at 6.20 eV, but from 6.33 to 6.81 eV none does, and only at 6.86 eV do they all. By axis, it is first reached at 6.20 eV across c and 6.86 eV along c. In between, the strongest absorption falls back to 0.00 per μm, at 6.51 eV.", "Up to 12 eV, the mean ε₂, smoothed by 0.1 eV, has peaks of 2.4 at 7.7 eV, 4.4 at 9.7 eV and 4.7 at 11.1 eV.", "A weaker band lies below the main absorption, and the onset at 1 per μm may be either's."]}, "run_times": {"this_property": ["HSE06 single point with band energies (12 atoms, 18 k-points, bands at 2 k-points): 23 s on 16 vCPUs (Intel Xeon).", "r²SCAN+rVV10 single point with independent-particle optics (12 atoms, 48 k-points, 104 bands, k·p interpolation between the k-points): 43 s on 4 vCPUs (Intel Xeon).", "r²SCAN+rVV10 single point with independent-particle optics (12 atoms, 48 k-points, 1 k-point for the optics, 29 empty bands): 26 s on 4 vCPUs (Intel Xeon).", "Together these used 11 vCPU-minutes."]}}